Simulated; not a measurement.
{"formula": "BaCa4Mg", "space_group": "Pmma", "property": "magnetic ground state among collinear orders", "method": {"name": "r²SCAN", "program": "dft", "known_error": "On metals with no moment on V to Ni or in an f shell in our tests, it told rightly whether a magnet has a net moment or is an antiferromagnet in 4 of 7, gave moments to 7 of 18 that have no magnetic order, and made weak magnets' moments several times too large. Its competing phases and elements may have used any of our builds. Put on one zero, their energies agreed within 0.13 meV per atom in nine of ten, but about one magnetic run in fifty ended in another state."}, "notes": ["The moments are spins alone, and a site's is that within a sphere whose radius is about 0.4 of its atom's shortest bond.", "A label such as Ca1 counts that element's sites, in the structure's order.", "The polarisation is averaged over about 0.1 eV."], "caution": "Some of these results are doubtful; see the notes after them.", "values": {"magnetic_order": "ferrimagnetic", "kind_of_order_is_decided_in_this_method": true, "net_moment_μB_per_formula_unit": 0.12, "magnetisation_T": 0.005, "site_moments_μB": {"Ca1": -0.08, "Mg": 0.12}, "spin_polarisation_at_fermi_level_percent": 5, "list_of_orders": [{"order": "weak moments", "energy_meV_per_magnetic_atom": 0}, {"order": "no moments", "energy_meV_per_magnetic_atom": 41}]}, "structure": {"cell": {"a": 12.015, "b": 4.327, "c": 10.178}, "sites": [["Ba", "2e", 0.25, 0, 0.4198], ["Ca", "2a", 0, 0, 0], ["Ca", "2f", 0.25, 0.5, 0.068], ["Ca", "4j", 0.047, 0.5, 0.693], ["Mg", "2e", 0.25, 0, 0.8051]], "relaxed_in": "r²SCAN", "starting_structure": "a calculated one from the Alexandria database"}, "ground_state": {"method": "r²SCAN", "program": "dft", "energy_above_hull_meV_per_atom": 42}, "notes_on_the_results": {"notes": ["By their coarse meshes of k-points, the list's energies can be several meV off.", "The crystal's relaxation moved far from the starting structure.", "Another structure of this formula, one from Alexandria in space group P4/mmm, lies 12 meV per atom below the crystal.", "Spins are opposed in all of the Ca1–Mg pairs at 3.60 Å and in none of the Ca1–Ca1 pairs at 4.33 Å. DFT often gives a metal weak moments that the real one lacks, so this one's may not be real.", "This is the lowest state found from two collinear starts. The list's distances and energies, per magnetic atom, are from rougher runs with fewer k-points, on the structure relaxed from parallel spins. With the two compared states relaxed and with the full k-points, the best other state whose large spins aren't parallel, which has no moments, lies 36 meV per magnetic atom higher. The atoms that count as magnetic here are 1/4 of the Ca and all of the Mg."]}}